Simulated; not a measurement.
{"formula": "DyPtSb", "space_group": "F-43m", "property": "band gap under pressure", "method": {"name": "r²SCAN, from cells of slightly less and more volume with the shape and atoms relaxed, at 0 K", "program": "our DFT code", "known_error": "In our tests of r²SCAN on nine mostly stiff crystals without moments, the gap's dE/d ln V was on average 1.0 eV from the measured one and its dE/dP 7 meV per GPa, though a soft crystal's error per GPa can be many times that; none of those tests used our PAW files with 4f in the core."}, "notes": ["With 4f held in the core, the band edges are those of the other electrons, and the real crystal may have a 4f level between them.", "The remaining notes are on the crystal's structure and ground state.", "Dy is calculated as trivalent, with its 4f electrons held in the core, so their moment and levels are left out. Its PAW file is pslibrary's, regenerated with an added f projector that was set by agreement with VASP.", "The ground state's band edges weren't searched for again with spin–orbit coupling, so its gap with that may be too wide. The ground state's two gaps alone don't show whether spin–orbit coupling has inverted the bands.", "With spin–orbit coupling a gap in r²SCAN is usually too narrow, unless the bands are inverted, so it needn't be nearer the real one than the gap without.", "The ground state's values with spin–orbit coupling are our DFT code's without it, plus the changes that VASP finds in r²SCAN, since our DFT code can't add it with our PAW files that hold 4f electrons in the core."], "caution": "Some of these results are doubtful; see the notes after them.", "structure": {"cell": {"a": 6.568}, "sites": [["Dy", "4a", 0, 0, 0], ["Pt", "4c", 0.25, 0.25, 0.25], ["Sb", "4b", 0.5, 0.5, 0.5]], "relaxed_in": "r²SCAN", "starting_structure": "a calculated one from the Materials Project"}, "values": {"gap_slope_with_pressure_meV_per_GPa": 72.9, "gap_slope_with_log_volume_eV": -8.05, "least_direct_gap_slope_with_log_volume_eV": -8.05, "hydrostatic_bulk_modulus_GPa": 110}, "ground_state": {"method": "r²SCAN", "program": "our DFT code", "energy_above_hull_meV_per_atom": 0, "band_gap_eV": 0.44, "band_gap_with_spin_orbit_eV": 0.2, "magnetic_order_without_4f_moments": "none"}, "notes_on_the_results": {"notes": ["With 2% less and more volume (steps of 0.02 in ln V), and the shape and atoms relaxed, the pressure changes by +2.31 and −2.11 GPa, which is a bulk modulus of 110 GPa.", "The r²SCAN gap changes by +164 meV when squeezed and by −158 meV when stretched, so dE/d ln V is −8.05 eV and dE/dP is 72.9 meV per GPa.", "The gap stays direct, so the least direct gap has nearly the same slope.", "Spin–orbit coupling more than halves the gap in r²SCAN, so these values, which leave it out, may be far off.", "The remaining notes are on the crystal's structure and ground state.", "Without spin–orbit coupling, a narrow gap in r²SCAN of a compound of Sb, Te, Hg or Tl can be too wide as well as too narrow."]}, "run_times": {"this_property": ["Our DFT code, r²SCAN relaxation in a fixed cell, 3 runs (3 atoms, 8×8×8 k-mesh, 1 step): 7 to 8 s each on 4 vCPUs (AMD EPYC), summing to 22 s.", "Our DFT code, r²SCAN single point with band energies, 3 runs (3 atoms, 7×7×7 k-mesh): from 5 s (bands at 20 k-points) to 6 s (bands at 32 k-points) on 4 vCPUs (AMD EPYC), summing to 17 s.", "Together these used 2.6 vCPU-minutes."]}}